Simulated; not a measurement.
{"formula": "GdCoTeO6", "space_group": "P-31c", "property": "magnetic ordering temperature, exchange couplings and magnons", "method": {"name": "r²SCAN+U (U = 2.3 eV on Co) fit to collinear orders' energies, with a classical Monte Carlo", "program": "The DFT code and UppASD 6.0.2", "known_error": "Our tests had too few crystals with such spins to give its error."}, "notes": ["These values belong to the calculated collinear order, which may well not be the real one, and another order would have others.", "The couplings are from the energies of collinear orders, with the relaxed crystal held. 10 runs were made, in cells of up to 36 atoms. The k-meshes have 24 to 48 points.", "The model leaves out anisotropy, which can hold a collinear order against a small gain.", "The Curie–Weiss temperature is much rougher than an ordering temperature, and can have the wrong sign where couplings compete.", "A coupling's neighbours are the number of such pairs that an atom of its first site has, on average.", "With the same couplings, quantum spins S would have mean-field and Curie–Weiss temperatures (S + 1)/S times as large as these classical ones.", "The model leaves out the spins' dipolar energy, which matters where they order at a few kelvin.", "With a U the couplings and magnons may still be too strong. Classical spins order too low, which can hide that in the temperature.", "The values leave out spin–orbit coupling.", "The remaining notes are on the crystal's structure and ground state.", "In our tests on oxides, the gap in r²SCAN with a U missed measured ones by 0.5 eV on average, and was about as often too wide as too narrow.", "r²SCAN+U can choose the wrong magnetic order, or give one to a crystal that really has none."], "caution": "Some of these results are doubtful; see the notes after them.", "values": {"curie_temperature_K": null, "mean_field_temperature_K": null, "curie_weiss_temperature_K": -0.29, "model_keeps_the_order": false, "magnon_bandwidth_meV": null, "mean_spins_with_what_they_induce_μB": {"Gd": 7.0}, "chief_couplings": [{"pair": "Gd–Gd", "distance_Å": 5.0, "neighbours": 2, "J_meV": 0.02}, {"pair": "Gd–Gd", "distance_Å": 5.02, "neighbours": 6, "J_meV": 0.0}, {"pair": "Gd–Gd", "distance_Å": 7.08, "neighbours": 6, "J_meV": -0.02}]}, "structure": {"cell": {"a": 5.02, "c": 9.998}, "sites": [["Gd", "2b", 0, 0, 0], ["Co", "2c", "1/3", "2/3", 0.25], ["Te", "2d", "2/3", "1/3", 0.25], ["O", "12i", 0.0021, 0.3672, 0.1434]], "relaxed_in": "r²SCAN+U (U = 2.3 eV on Co)", "starting_structure": "a guess, made by putting other elements into another crystal's structure, and relaxing or resizing it with learned potentials"}, "ground_state": {"method": "r²SCAN+U", "program": "dft", "energy_above_hull_meV_per_atom": 0, "magnetic_order": "ferromagnetic", "kind_of_order_is_decided_in_this_method": false}, "notes_on_the_results": {"notes": ["They are fitted to E = −Σ J e·e over pairs of unit vectors, so a positive J favours parallel spins. There are 3 couplings, out to 7.1 Å, which take in those of longer bonds. The fit has no separate term for one bond within that reach, at 7.08 Å, so its coupling is either missing or taken in by others. The fit misses the energies by 0.01 meV per spin, where those energies span 0.10 meV per spin. One of the orders lies 0.09 meV per spin below the calculated order.", "All of one atom's couplings add up to: Gd −0.07 meV.", "Cooled in UppASD, the model ends in a spiral with a period of about 7.4 Å, 0.11 meV per spin below this order. In that state the Gd–Gd pairs at 5.02 Å that are parallel in this order have a mean cosine of −0.50, and the Gd–Gd pairs at 7.08 Å that are parallel in this order have a mean cosine of −0.97.", "In a classical Monte Carlo (UppASD) the cooled state orders at 0.42 K, against 0.56 K in mean field. Since that state isn't the collinear order that was calculated, neither of its temperatures is given as a value.", "The remaining notes are on the crystal's structure and ground state.", "The magnetic order is undecided, since the lowest states are too close to rank with confidence.", "The gap depends on the order: in r²SCAN+U and on the same k-points, another state, with opposed spins and no net moment, has a gap that is 0.05 eV wider."]}, "run_times": {"this_property": ["r²SCAN+U single point, 2 runs (18 atoms, 48 k-points, spin-polarised): 16 to 25 s each on 4 vCPUs (Intel Xeon).", "r²SCAN+U single point, 8 runs (36 atoms, spin-polarised): from 17 s to 2.7 min (both of those: 24 k-points) on 16 vCPUs (Intel Xeon), summing to 9.7 min.", "UppASD, classical Heisenberg Monte Carlo temperature scan with the model's ground state (2 spins and 14 couplings per cell, supercells of some thousands of spins): 26 s on 16 vCPUs (AMD EPYC).", "Together these used 2.8 vCPU-hours."]}}